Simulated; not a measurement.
{"formula": "Co5Ga6", "space_group": "Immm", "property": "surface energy and work function", "of": {"face": "(1 0 1)", "terminations": ["Co, with 2 Ga at 0.62 Å beneath it as cut", "2 Ga, with 2 Co at 0.64 Å, 2 Ga at 1.29 Å and 2 Co at 1.93 Å beneath it as cut"]}, "method": {"name": "r²SCAN on a slab", "program": "dft", "known_error": "In our r²SCAN tests on four faces of Fe and Ni, work functions were 0.25 to 1.0 eV too low, and Fe's mean surface energy matched measurement; other magnets' are untested."}, "notes": ["Those differ slightly, which adds to the error of any difference between the runs, and can by itself fail a check.", "The slab was started in the crystal's magnetic order, and no other was tried at the face.", "The surface stress is rough: in our test on one face of a metal, it went from 0.8 to 1.9 N/m with the mesh and the thickness.", "The moments are sizes, for each element's outermost atoms, however deep those lie. Each is within a sphere whose radius is about 0.4 of its atom's shortest bond, so a change in that bond at the face changes the value by that alone.", "The cut breaks 33.6 Co–Ga (2.43 to 2.50 Å), 11.2 Co–Co (2.80 to 2.84 Å) and 11.2 Ga–Ga (2.80 Å) bonds per nm², for the two new faces together.", "The slab's two sides differ, so its energy and stress are their means, and any pair of numbers is in the order of the terminations.", "The slab is bare and stoichiometric. A learned potential (PET-OMat) chose its cut and starting positions, from which r²SCAN relaxed it, with its middle held. A reconstruction may have been missed, and no other thickness was tried.", "The remaining notes are on the crystal's structure and ground state.", "r²SCAN puts the magnetic metals Cr, Fe and Co too low in energy beside many of their compounds, so one that has been made can seem unstable, most of all where that element is among its competing phases.", "r²SCAN can give a metal moments that are too large, or that the real one lacks, and can choose the wrong order."], "caution": "The crystal's structure or ground state is in some doubt; see the notes after the results.", "values": {"mean_surface_energy_J_per_m2": 1.75, "work_function_eV": [4.25, 4.38], "mean_tensile_surface_stress_averaged_over_directions_N_per_m": 0.8, "outer_atoms_move_out_from_slab_middle_A": [{"Co": -0.25}, {"Ga": -0.05}], "moment_within_spheres_of_topmost_atoms_μB": [{"Co": 1.66}, {"Co": 0.94}], "their_moment_within_spheres_in_the_crystal_μB": [{"Co": 0.74}, {"Co": 0.66}]}, "structure": {"cell": {"a": 4.039, "b": 5.594, "c": 12.073}, "sites": [["Co", "2a", 0, 0, 0], ["Co", "4i", 0, 0, 0.3277], ["Co", "4j", 0.5, 0, 0.1626], ["Ga", "4h", 0, 0.2353, 0.5], ["Ga", "8l", 0, 0.2575, 0.1622]], "relaxed_in": "r²SCAN", "starting_structure": "a calculated one from the Alexandria database", "slab": {"atoms": 44, "thickness_A": 15.3, "surface_cell": {"a": 5.59, "b": 6.97, "gamma": 113.7}}}, "ground_state": {"method": "r²SCAN", "program": "dft", "energy_above_hull_meV_per_atom": 11, "magnetic_order": "antiferromagnetic"}, "notes_on_the_results": {"notes": ["Another cut of this face gives 1.73 J/m².", "The remaining notes are on the crystal's structure and ground state.", "In its magnetic order, a distortion strains the crystal by up to 0.5% and shifts atoms by up to 0.01 Å, which is averaged out in the structure that is given."]}, "run_times": {"this_property": ["The learned potential PET-OMat, first guess at the structure, which DFT may not use (22 atoms): 11 s on 4 vCPUs (AMD EPYC).", "The learned potential PET-OMat, screening and relaxations of candidate slabs, 3 runs (at most 96 atoms): from 62 s (1 face) to 3.4 min (11 faces) on 16 vCPUs, summing to 6.4 min.", "r²SCAN relaxation in a fixed cell, 2 runs (spin-polarised, cell with vacuum, 5 steps): 89 s (44 atoms, 35 k-points) and 3.9 min (66 atoms, 30 k-points) on 16 vCPUs (AMD EPYC).", "r²SCAN single point (44 atoms, 70 k-points, spin-polarised, cell with vacuum): 2.8 min on 16 vCPUs (Intel Xeon).", "r²SCAN single point, 3 runs (spin-polarised): from 8 s (22 atoms, 728 k-points) to 10 s (66 atoms, 56 k-points, cell with vacuum) on one H100 GPU, summing to 26 s.", "r²SCAN relaxation in a fixed cell (44 atoms, 49 k-points, spin-polarised, cell with vacuum, 7 steps): 6.1 min on 16 vCPUs (AMD EPYC).", "r²SCAN single point, 4 runs (spin-polarised): from 1.8 min (22 atoms, 900 k-points) to 9.7 min (88 atoms, 50 k-points, cell with vacuum) on 16 vCPUs (AMD EPYC), summing to 21 min.", "r²SCAN relaxation in a fixed cell, with its SCF unconverged (88 atoms, 21 k-points, spin-polarised, cell with vacuum): 66 min on 16 vCPUs (AMD EPYC).", "r²SCAN relaxation in a fixed cell (88 atoms, 21 k-points, spin-polarised, cell with vacuum, 13 steps): 13 h on 32 vCPUs (Intel Xeon).", "Together these used 457 vCPU-hours and 26 s of an H100.", "These runs were for 4 cuts of its faces together."]}}